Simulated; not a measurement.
{"material": "amorphous Si₉₁C₉ at 2.411 g/cm³", "nominal_atomic_percent": {"C": 9.0, "Si": 91.0}, "how_its_cells_were_made": "Learned potentials (NEPs) cooled 6 melts of about 100 atoms (starting temperature 2900 to 3300 K) at 6.2 to 430 K/ps, at the stated density. Of several coolings of each, the amorphous one of lowest energy was annealed by the learned potential PET-MAD. The amorphous ones were 2 from NEP89 and 4 from the NEP fitted to PBEsol. VASP, in r²SCAN+rVV10 without spin, then relaxed each glass's atoms at 0 K. Springs hindered gas molecules from forming while it was hot. The density is an input. So fast a quench leaves far more dangling bonds than a real film has, and the composition may really crystallise or unmix.", "cells": 6, "density": {"method": "It's an input.", "g_per_cm3": 2.41}, "pressure": {"method": "The static pressure at that density, in r²SCAN+rVV10 by our DFT code.", "known_error": "It was within 1.5 GPa of VASP's in 19 films. It depends on the quench, and isn't a prediction of a deposited film's stress.", "gpa": -0.1}, "thermal_conductivity": {"method": "Calculated by the harmonic theory of Allen and Feldman, in r²SCAN+rVV10 without spin, by our plane-wave PAW DFT code. That relaxed each cell's atoms again at its volume, to 0.003 eV/Å, and found its force constants by perturbation theory, at 500 eV and the k-point (¼, ¼, ¼). They were interpolated to 4×4×4 wavevectors, with the long-ranged forces of the Born charges. Those forces are left out in cells 1, 2, 3, 5 and 6, where the filled and empty levels at that k-point, which may be a defect's, lie within 0.5 eV, and the levels there are smeared by 0.05 eV. A mode's diffusivity sums its couplings to the others by the heat flux, and we gave that sum's delta function a Gaussian's standard deviation of 1.1 to 1.2 meV, which is four spacings of the lower half of the modes. The modes have Bose–Einstein statistics, and the structure is frozen at every temperature. Anharmonicity, the long free paths of sound waves, any electrons' heat and a film's interfaces are left out.", "known_error": "It failed its check, and can read far too low. For 17 films of silicon nitride, silicon and carbon at room temperature, it gave a median 0.7 of the measured value, and 0.4 to 1.0 for eight in ten. It told them apart no better than one constant does. Hydrogenated silicon came out at a third of the measured value, and a bulk diamond-like carbon at under a tenth. Three carbon films read 0.8 to 1.5 at room temperature, and 0.4 to 0.9 at 100 K.", "numerical_tests": "In tests on ten networks' cells, more k-points moved the value at 300 K by 1% or less, and the Born charges' forces by up to 3%. Twice the atoms raised silicon's by 11%. VASP's force constants, with our own sum, agreed within about 1% in one cell.", "cautions": ["Some of these results are doubtful; see the notes after them."], "at_300_k_w_per_m_k": 0.74, "its_standard_error_over_the_cells": 0.02, "by_cell_at_300_k_w_per_m_k": {"1": 0.768, "2": 0.709, "3": 0.689, "4": 0.732, "5": 0.741, "6": 0.8}, "thermal_diffusivity_at_300_k_mm2_per_s": 0.421, "by_temperature_w_per_m_k": {"100 K": 0.43, "150 K": 0.575, "200 K": 0.659, "250 K": 0.709, "300 K": 0.74, "400 K": 0.774, "500 K": 0.792, "600 K": 0.802}, "notes_on_the_results": {"cautions": ["In cells 4, 5 and 6, halving or doubling the Gaussian changes the value at 300 K by 10 to 11%.", "In every cell, halving or doubling the Gaussian changes the value at 100 K by 12 to 18%."]}}, "minimum_thermal_conductivity": {"method": "Cahill and Pohl's formula, for comparison, with the speeds of sound from Voigt's averages of VASP's r²SCAN+rVV10 elastic constants. For those a learned potential proposed how the ions follow a strain.", "known_error": "For 17 films, the value at 300 K was a median 0.75 of the measured one, and 0.55 to 1.5 for eight in ten. It told them apart no better than one constant does.", "longitudinal_and_transverse_speeds_km_per_s": [7.95, 4.64], "at_300_k_w_per_m_k": 1.1, "at_high_temperature_w_per_m_k": 1.4}, "thermodynamics": {"method": "Our harmonic sums over the same r²SCAN+rVV10 modes of our DFT code, at constant volume.", "known_error": "They weren't checked against measurements. They leave out anharmonicity, expansion, the glass transition and the configurational entropy.", "heat_capacity_j_per_g_k": {"100 K": 0.283, "150 K": 0.451, "200 K": 0.578, "250 K": 0.667, "300 K": 0.729, "400 K": 0.806, "500 K": 0.848, "600 K": 0.872}, "vibrational_entropy_at_300_k_j_per_k_and_mole_of_atoms": 19.2, "zero_point_energy_mev_per_atom": 64.9}, "vibrations": {"method": "Our sums over the same harmonic r²SCAN+rVV10 modes and Allen–Feldman diffusivities of our DFT code, with the cells pooled. A participation ratio is 1 where all atoms share a mode's energy equally.", "known_error": "They weren't checked against measurements. In four cells of various glasses, VASP's wavenumbers agreed within about 5 cm⁻¹ (root mean square). So small a cell describes the lowest band poorly, and overstates a localised mode's participation ratio.", "columns": ["per cent of the modes", "their mean diffusivity in mm²/s", "per cent of the conductivity at 300 K", "their mean participation ratio at Γ", "per cent of the infrared intensity at Γ, by the Born charges of cell 4"], "by_wavenumber_per_cm": {"0 to 100": [3.7, 1.604, 17.9, 0.4, 0.3], "100 to 200": [25.1, 0.549, 40.2, 0.52, 2.8], "200 to 300": [13.3, 0.565, 20.4, 0.46, 2.9], "300 to 400": [17.5, 0.332, 14.2, 0.45, 3.6], "400 to 500": [24.4, 0.131, 6.8, 0.35, 7.2], "500 to 600": [7.8, 0.038, 0.6, 0.13, 7.0], "600 to 700": [2.8, 0.01, 0.0, 0.04, 21.7], "700 to 800": [3.4, 0.009, 0.0, 0.04, 39.3], "800 to 900": [1.5, 0.006, 0.0, 0.03, 15.2], "900 to 1000": [0.4, 0.0, 0.0, 0.02, 0.0], "1000 to 1100": [0.1, 0.0, 0.0, 0.02, 0.0], "1400 to 1500": [0.1, 0.0, 0.0, 0.02, 0.0]}}, "run_times": ["r²SCAN+rVV10 relaxation, perturbation theory and Allen–Feldman sums in our DFT code, 5 runs (100 atoms): 594 to 759 s each on 16 vCPUs (AMD EPYC).", "r²SCAN+rVV10 relaxation, perturbation theory with a field and Allen–Feldman sums in our DFT code (100 atoms): 872 s on 16 vCPUs (AMD EPYC)."]}